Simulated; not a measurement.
{"formula": "Sr2Ag2BiAs", "space_group": "P-6m2", "property": "relaxed structure and formation energy", "method": {"name": "r²SCAN+rVV10", "program": "our DFT code"}, "notes": ["A learned potential took the relaxation's first steps, and DFT finished it. No distortion of lower symmetry was looked for, except any that an order of spins or orbitals brings, so the crystal may be unstable against one.", "The values with spin–orbit coupling rest on a further run, with no atom moved. All the others leave it out. In our tests on six compounds, our DFT code and VASP differed by 0.01 eV per atom on average in the coupling's effect on the formation energy.", "The hull is built from a list of measured and predicted phases of these elements, in the same method. Most of those were relaxed by a learned potential and then loosely by DFT, which in a few left the potential's cell as it was.", "In our tests the cohesive energies of 22 transition metals missed by 0.4 eV per atom on average, and a compound carries its elements' errors in proportion.", "Without spin–orbit coupling, which lowers free atoms of Tl, Pb, Bi and Po, the cohesive energy is too high.", "A label such as Ag1 counts that element's sites, in the structure's order.", "Our list of phases has no other structure of this formula, so none was compared."], "caution": "Some of these results are doubtful; see the notes after them.", "values": {"formation_energy_eV_per_atom": -0.782, "energy_above_hull_meV_per_atom": 36, "cohesive_energy_eV_per_atom": 3.42, "band_gap_eV": 0.0, "states_at_fermi_level_per_eV_per_atom": 0.017, "unenhanced_sommerfeld_coefficient_mJ_per_K2_per_mol_of_atoms": 0.04, "density_g_per_cm3": 6.9, "volume_Å3_per_atom": 27.09, "magnetic_order": "none", "formation_energy_with_spin_orbit_eV_per_atom": -0.772, "band_gap_with_spin_orbit_eV": 0.0, "states_at_fermi_level_with_spin_orbit_per_eV_per_atom": 0.015, "dimensions_of_bonding": 3, "is_polar": false, "nearest_neighbours_Å": {"Ag–As": 2.72, "Ag–Bi": 2.72, "Sr–Ag": 3.38}, "neighbours": {"Sr": "6 Ag (3 at 3.38 and 3 at 3.51 Å), 3 As at 3.38 Å and 3 Bi at 3.51 Å", "Ag1": "3 As at 2.72 Å and 6 Sr at 3.38 Å [AgAs₃ trigonal plane]", "Ag2": "3 Bi at 2.72 Å and 6 Sr at 3.51 Å", "Bi": "3 Ag at 2.72 Å and 6 Sr at 3.51 Å", "As": "3 Ag at 2.72 Å and 6 Sr at 3.38 Å"}, "lowest_mixture_of_other_formulas": [{"formula": "SrAgAs", "space_group": "P6_3/mmc", "share_of_atoms": 0.5, "formation_energy_eV_per_atom": -0.923, "structure_is_from": "the Materials Project"}, {"formula": "SrAgBi", "space_group": "P6_3/mmc", "share_of_atoms": 0.5, "formation_energy_eV_per_atom": -0.714, "structure_is_from": "the Materials Project"}], "energy_above_that_mixture_meV_per_atom": 36}, "structure": {"cell": {"a": 4.716, "c": 8.439}, "sites": [["Sr", "2g", 0, 0, 0.238], ["Ag", "1c", "1/3", "2/3", 0], ["Ag", "1f", "2/3", "1/3", 0.5], ["Bi", "1d", "1/3", "2/3", 0.5], ["As", "1e", "2/3", "1/3", 0]], "relaxed_in": "r²SCAN+rVV10", "before_relaxation": {"source": "a calculated one from the Open Quantum Materials Database", "space_group": "P-6m2", "cell": {"a": 4.764, "c": 8.514}, "sites": [["Sr", "2g", 0, 0, 0.2382], ["Ag", "1c", "1/3", "2/3", 0], ["Ag", "1f", "2/3", "1/3", 0.5], ["Bi", "1d", "1/3", "2/3", 0.5], ["As", "1e", "2/3", "1/3", 0]]}}, "notes_on_the_results": {"notes": ["The states at the Fermi level are averaged over about 0.1 eV. The mesh of k-points doesn't resolve so few, so they and the Sommerfeld coefficient are only rough.", "Through its 3 As, Sr shares a face with 1 Sr, edges with 3 Ag, and corners with 12 Sr (Sr–As–Sr 88 to 133°) and 3 Ag. Through its 3 As, Ag1 shares edges with 6 Sr, and corners with 6 Sr and 6 Ag (Ag–As–Ag 120°). That count leaves out Bi.", "The formation energy is relative to fcc Sr (ferromagnetic in r²SCAN+rVV10, unlike the real metal; the moments lower that metal by about 8 meV per Sr atom), fcc Ag, rhombohedral Bi and grey As.", "No lower state came from starting with parallel spins.", "It has no gap, as the valence and conduction bands overlap, by at least 0.12 eV.", "With spin–orbit coupling it has no gap, as the valence and conduction bands touch. Without it there is none, as they overlap by at least 0.12 eV.", "Its bands, in r²SCAN+rVV10, touch or overlap only slightly, and that functional can close a real gap."], "on_the_method": {"known_error": "On compounds with a large volume per atom in our tests, it missed measured formation enthalpies by 0.06 eV per atom and volumes by 1.7% on average. Its competing phases and elements may have used any of our builds. Put on one zero, their energies agreed within 0.13 meV per atom in nine of ten, but about one magnetic run in fifty ended in another state."}}, "run_times": {"relaxation_and_ground_state": ["The learned potential PET-MAD, first guess at the structure, which DFT may not use (6 atoms): 9 s on 4 vCPUs (AMD EPYC).", "Our DFT code, r²SCAN+rVV10 single point, 5 runs (6 atoms): from 8 s (320 k-points, light settings) to 19 s (726 k-points) on 4 vCPUs (AMD EPYC), summing to 67 s.", "Our DFT code, r²SCAN+rVV10 relaxation (6 atoms, 320 k-points, 5 steps): 19 s on 4 vCPUs (AMD EPYC).", "Our DFT code, r²SCAN+rVV10 single point with band energies, 2 runs (6 atoms, 405 k-points): 9 s (bands at 128 k-points) and 11 s (bands at 372 k-points) on 16 vCPUs (AMD EPYC).", "Our DFT code, r²SCAN+rVV10 single point with band energies, 2 runs (6 atoms, 405 k-points): 13 s (bands at 19 k-points) and 14 s (bands at 6 k-points) on 4 vCPUs (AMD EPYC).", "Our DFT code, r²SCAN+rVV10 single point with density of states (6 atoms, 144 k-points, 1,152-point k-mesh for the density of states): 19 s on 4 vCPUs (AMD EPYC).", "Our DFT code, r²SCAN+rVV10+SOC single point with density of states (6 atoms, 144 k-points, 1,152-point k-mesh for the density of states): 35 s on 16 vCPUs (AMD EPYC).", "Our DFT code, r²SCAN+rVV10+SOC single point with band energies, 2 runs (6 atoms, 144 k-points): 10 s (bands at 9 k-points) and 10 s (with a search for the band edges over many further k-points) on 16 vCPUs (AMD EPYC).", "Together these used 29 vCPU-minutes."]}}